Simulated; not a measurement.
{"formula": "BaCa3Au2", "space_group": "C2/m", "property": "Mössbauer parameters", "of": {"nucleus": "197Au"}, "method": {"name": "r²SCAN", "program": "dft", "known_error": "Those of linear gold(I) were 11 to 38% too small, and those of square-planar gold(III) up to 1.9 mm/s off, most of all where the measured one is near zero."}, "notes": ["Spin–orbit coupling is left out, which can move the gradients at and beside Au. In our tests it moved some heavy elements' by next to nothing, and Bi's in Bi₂Se₃ by over half.", "The line was fitted to shifts from −1.47 to +2.45 mm/s, so one outside that range may be further off."], "structure": {"cell": {"a": 19.342, "b": 4.296, "c": 10.787, "beta": 114.82}, "sites": [["Ba", "4i", 0.1197, 0, 0.1583], ["Ca", "4i", 0.033, 0, 0.687], ["Ca", "4i", 0.3227, 0, 0.0909], ["Ca", "4i", 0.3368, 0, 0.461], ["Au", "4i", 0.2188, 0, 0.7644], ["Au", "4i", 0.4807, 0, 0.1226]], "relaxed_in": "r²SCAN", "starting_structure": "a calculated one from the Alexandria database"}, "values": {"sites": {"Au1": {"isomer_shift_mm_per_s": null, "quadrupole_splitting_mm_per_s": 1.31, "Vzz_1e21_V_per_m2": 12.3, "asymmetry": 0.12, "Vzz_axis": "along b"}, "Au2": {"isomer_shift_mm_per_s": null, "quadrupole_splitting_mm_per_s": -2.21, "Vzz_1e21_V_per_m2": -20.6, "asymmetry": 0.26, "Vzz_axis": "at 84° to its shortest bond (to Ca)"}}}, "ground_state": {"method": "r²SCAN", "program": "dft", "energy_above_hull_meV_per_atom": 65, "magnetic_order": "none"}, "notes_on_the_results": {"notes": ["The parameters are for atoms at rest. Velocities are for the γ ray of 77.3 keV. The splitting has the sign of eQVzz, for the ground level's tabulated quadrupole moment Q of +547 mb (Stone, IAEA, INDC(NDS)-0833, 2021). A site's number counts its element's sites in the structure's order.", "At Au1 the isomer shift comes out as +7.01 mm/s.", "At Au2 the isomer shift comes out as +7.28 mm/s.", "By Löwdin's projections in the DFT code, Au1's d orbitals hold 9.68 electrons, and dxy + dx²−y² − (dxz + dyz)/2 − dz² is +0.01, with z along the axis of Vzz; Au2's d orbitals hold 9.70 electrons, and dxy + dx²−y² − (dxz + dyz)/2 − dz² is −0.01, with z along the axis of Vzz. These counts move charge from anions to cations, so they compare only between sites with like neighbours, and to about 0.03 electron. A positive imbalance makes Vzz more positive, but uneven p orbitals, which aren't counted, often outweigh it.", "The isomer shift is against a source in Pt, from the density at the nucleus by a straight line that is fitted to the measured shifts of 12 sites. It misses those by nearly a fifth of their range, so the shift isn't given as a value."]}, "run_times": {"this_property": ["r²SCAN single point with electric field gradients (12 atoms, 450 k-points): 2.4 min on 4 vCPUs (Intel Xeon).", "r²SCAN single point with electric field gradients on a coarser k-mesh as a check (12 atoms, 240 k-points): 76 s on 4 vCPUs (Intel Xeon).", "r²SCAN single point (12 atoms, 240 k-points): 32 s on 16 vCPUs (Intel Xeon).", "Together these used 23 vCPU-minutes."]}}